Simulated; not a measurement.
{"film": "organosilicate glass (SiCOH) with one methyl group to each Si", "gas": "Kr", "method": "Plane-wave PAW DFT in VASP 6.6.1, at Γ, in fixed periodic cells with one neutral molecule or atom of the gas. The learned potential PET-MAD-S 1.6, with D3, proposed the sites and paths, and chose the optimiser's steps. Any structure here was then relaxed on r²SCAN+rVV10's own forces, with a cutoff of 400 eV and VASP's standard PAW datasets for most non-metals. Those settings also gave the vibrations, and leave multiple bonds such as N₂'s about 1% too long. Energies are single points at those structures, with more accurate datasets and a cutoff of 600 eV, in r²SCAN+rVV10, rev-vdW-DF2, PBE0-D3(BJ) and r²SCAN. The last lacks long-range dispersion, and any of them may prefer another site or path than the first's. Spin is assumed to be absent. Energies have no zero-point or thermal term, unless they say so.", "cells": "The film is modelled by 5 periodic cells, with no surface, which were chosen from 12 for a low energy and a wide gap. Each was built from chosen groups, with no dangling bond, by Wooten, Winer and Weaire's bond switching on our own rough springs, at a chosen 1.3 g/cm³, so its chemistry is assumed, and a deposited film has more defects. The learned potential PET-MAD-S 1.6 then relaxed each, with or without a brief anneal, and kept whichever of 70 or more local disturbances lowered it, and r²SCAN+rVV10 relaxed it to zero stress. This case tried 5 of them, with their atoms relaxed again in VASP.", "check_against_measurements": "This case has no verdict of its own. r²SCAN+rVV10's medians, with zero-point energy, were compared with measurements by marks that were set beforehand. For He, Ne, H₂, O₂, Ar and N₂ in plain, melt-quenched amorphous SiO₂ they're 0.07 eV from silica glass's heats of solution on average, and five bind too strongly. That passes the mark of 0.1 eV, but is 64% of their mean size, so it shows little more than that they're small. SiO₂ of ordinary density that was built by bond switching does the same.", "known_errors": "These are in r²SCAN+rVV10, with percentages of the values' mean size. A case's cells scatter by 0.12 eV (33%) on average, as a standard deviation, so a median of five is itself rough. In cells of 22 films, nearly all of light elements, eight k-points, relaxing at the final settings, or single points in a second code (our DFT code) each moved the value by at most 0.006 eV (under 2%) on average, as did eight copies of the cell with one molecule, in the learned potential. A harder search from another seed found a site more than 0.05 eV lower in 1 of 30 cells, by 0.38 eV (57% of that one).", "film_alone": {"atoms_in_a_cell": {"Si": 22, "C": 22, "O": 33, "H": 66}, "density_g_per_cm3": 1.49, "median_gap_at_Γ_eV": {"r²SCAN+rVV10": 5.89, "rev-vdW-DF2": 5.12, "PBE0-D3(BJ)": 7.6, "r²SCAN": 6.04}}, "definitions": "A cell's energy of solution is that of moving one molecule or atom from the vacuum to the lowest site found in that cell, and is negative where it binds. The gas has to stay whole, with no new covalent bond, though it may bind to a metal's ion, and H₂O, NH₃, HF and H₂ to any cation. The potential relaxed it from dozens of starts in each cell, and r²SCAN+rVV10 from the lowest few of those. A real film also has rare sites that cells so small lack, which could hold the first of a gas more tightly. The gas's vibrations are harmonic, with the film held. One whose force constant is negative or under 0.05 eV/Å² is listed as soft, and is raised to that wherever it's used. The film's strain energy is that of its atoms as they stand, with the gas taken away, minus the relaxed film's. Two of the film's atoms count as bonded up to 0.33 Å beyond their covalent radii's sum, but not a metal to a metal, Si or Ge, nor two cations that only share an edge. A bond is listed as broken or made only if their distance also changes by more than 0.5 Å.", "cells_with_a_value": 5, "median_energy_of_solution_eV": {"r²SCAN+rVV10": -0.2, "rev-vdW-DF2": -0.18, "PBE0-D3(BJ)": -0.19, "r²SCAN": 0.02}, "methods_with_dispersion_agree": {"on_the_sign": true, "spread_eV": 0.02, "as_a_percent_of_r²SCAN+rVV10's": 10}, "r²SCAN+rVV10's_median_with_the_gas's_zero-point_energy_eV": -0.19, "by_cell": {"cell 1": {"energy_above_the_free_gas_eV": {"r²SCAN+rVV10": -0.22, "rev-vdW-DF2": -0.18, "PBE0-D3(BJ)": -0.19, "r²SCAN": 0.02}, "r²SCAN+rVV10": {"zero-point_energy_above_the_free_gas's_eV": 0.01, "gas's_wavenumbers_per_cm": [50, 50, 70], "nearest_contacts_Å": "Kr···H 2.80, Kr···H 2.80, Kr···H 2.88, Kr···H 3.04, Kr···H 3.24, Kr···O 3.32", "gas's_Bader_charge": 0.01, "from_its_centre_to_the_untouched_film's_nearest_atom_Å": 2.64, "film's_largest_move_Å": "H 0.32", "film's_strain_energy_eV": 0.03, "film's_bonds_changed": "none", "film's_atoms_within_4_Å_of_that_centre": "H -2.67 0.52 -0.66; H -1.22 1.76 1.80; H 0.02 -1.90 2.16; H -1.59 -2.12 -1.49; H -0.96 1.45 -2.74; O 2.63 -1.35 -1.50; H 0.71 0.68 3.19; O 2.81 1.26 -1.40; H -1.05 -3.30 -0.30; O 3.09 1.09 1.21; H 0.69 2.09 -2.73; O 1.80 3.14 0.12; C -1.89 -3.00 -0.92; O 1.67 -3.28 -0.02; Si 3.06 2.12 -0.05; O -3.09 -1.64 1.30; C -0.35 2.32 -2.99; C 0.45 -2.85 2.50; C -1.90 2.39 2.38; C -3.71 0.80 -0.81; H 0.30 -2.80 -2.82; H -0.66 3.15 -2.35; Si 3.34 -0.06 -2.18"}}, "cell 2": {"energy_above_the_free_gas_eV": {"r²SCAN+rVV10": -0.16, "rev-vdW-DF2": -0.14, "PBE0-D3(BJ)": -0.14, "r²SCAN": 0.08}, "r²SCAN+rVV10": {"zero-point_energy_above_the_free_gas's_eV": 0.01, "gas's_wavenumbers_per_cm": [30, 50, 60], "nearest_contacts_Å": "Kr···H 2.81, Kr···H 2.90, Kr···H 3.05, Kr···H 3.08, Kr···H 3.10, Kr···H 3.19", "gas's_Bader_charge": 0.01, "from_its_centre_to_the_untouched_film's_nearest_atom_Å": 2.09, "film's_largest_move_Å": "H 0.91", "film's_strain_energy_eV": 0.1, "film's_bonds_changed": "none", "film's_atoms_within_4_Å_of_that_centre": "H -0.32 -1.53 -2.34; H 2.06 -1.21 1.64; H -2.90 -0.95 -0.07; H 0.53 3.01 0.35; H -0.97 2.89 -0.57; H 1.52 -2.61 -1.06; H 3.12 -0.85 -0.74; O 0.15 0.80 3.36; C -0.08 3.50 -0.42; H 2.96 1.99 0.20; H -2.88 0.84 1.97; C -1.18 -1.67 -2.99; C 2.30 -0.90 2.66; H -1.42 -0.69 -3.43; H 0.50 3.50 -1.35; O -0.35 -1.78 3.35; Si 0.78 -0.67 3.67; C -3.50 -1.19 -0.95; H 2.86 0.04 2.60; H -2.44 -0.53 3.00; O 0.29 -3.59 1.58; H 0.17 -3.71 -1.34; C 1.22 -3.66 -1.04"}}, "cell 3": {"energy_above_the_free_gas_eV": {"r²SCAN+rVV10": -0.25, "rev-vdW-DF2": -0.26, "PBE0-D3(BJ)": -0.26, "r²SCAN": -0.04}, "r²SCAN+rVV10": {"zero-point_energy_above_the_free_gas's_eV": 0.01, "gas's_wavenumbers_per_cm": [30, 40, 50], "nearest_contacts_Å": "Kr···H 2.95, Kr···H 3.01, Kr···H 3.04, Kr···H 3.10, Kr···H 3.15, Kr···H 3.24", "gas's_Bader_charge": 0.0, "from_its_centre_to_the_untouched_film's_nearest_atom_Å": 2.84, "film's_largest_move_Å": "H 0.23", "film's_strain_energy_eV": 0.01, "film's_bonds_changed": "none", "film's_atoms_within_4_Å_of_that_centre": "H 0.23 2.71 1.14; H -2.70 -1.19 0.58; H 1.77 -2.11 1.29; H 1.90 -1.12 -2.18; H -0.37 2.41 -1.99; H -0.68 0.66 3.10; H 3.14 0.78 0.90; H 0.82 -3.30 0.37; O -2.57 0.19 -2.34; C 1.79 -3.11 0.85; H -0.53 -3.25 -1.81; H 1.83 2.78 1.89; C 0.93 3.36 1.68; H 3.26 1.67 -1.27; H -3.63 1.46 0.30; H -2.64 -1.90 2.20; C -3.25 -1.81 1.30; C -1.03 2.54 -2.85; Si -1.68 0.94 -3.49"}}, "cell 4": {"energy_above_the_free_gas_eV": {"r²SCAN+rVV10": -0.2, "rev-vdW-DF2": -0.18, "PBE0-D3(BJ)": -0.2, "r²SCAN": 0.0}, "r²SCAN+rVV10": {"zero-point_energy_above_the_free_gas's_eV": 0.01, "gas's_wavenumbers_per_cm": [20, 50, 50], "nearest_contacts_Å": "Kr···H 2.91, Kr···H 2.96, Kr···H 3.14, Kr···H 3.23, Kr···H 3.24, Kr···H 3.30", "gas's_Bader_charge": 0.01, "from_its_centre_to_the_untouched_film's_nearest_atom_Å": 2.14, "film's_largest_move_Å": "H 1.98", "film's_strain_energy_eV": 0.05, "film's_bonds_changed": "none", "film's_atoms_within_4_Å_of_that_centre": "H -0.87 2.06 -1.86; H -1.59 -0.97 2.30; H 2.09 -2.33 0.25; H 0.66 -3.14 -0.43; H 3.14 0.73 -0.31; H 2.51 2.03 0.70; H -2.35 1.14 -2.19; O -2.49 -2.40 -0.37; H -1.07 2.74 1.97; C 3.14 1.82 -0.16; C -1.85 2.11 -2.34; H 2.88 -1.27 -1.89; C 1.73 -3.24 -0.24; O 1.93 1.60 -2.73; H -0.38 0.01 3.69; C -2.55 -1.49 2.34; H -3.89 0.38 -0.42"}}, "cell 5": {"energy_above_the_free_gas_eV": {"r²SCAN+rVV10": -0.18, "rev-vdW-DF2": -0.14, "PBE0-D3(BJ)": -0.15, "r²SCAN": 0.06}, "r²SCAN+rVV10": {"zero-point_energy_above_the_free_gas's_eV": 0.01, "gas's_wavenumbers_per_cm": [50, 60, 60], "nearest_contacts_Å": "Kr···H 2.82, Kr···H 2.83, Kr···H 2.94, Kr···H 3.01, Kr···H 3.11, Kr···H 3.26", "gas's_Bader_charge": 0.01, "from_its_centre_to_the_untouched_film's_nearest_atom_Å": 2.41, "film's_largest_move_Å": "H 0.73", "film's_strain_energy_eV": 0.06, "film's_bonds_changed": "none", "film's_atoms_within_4_Å_of_that_centre": "H 1.05 2.18 1.44; H -1.14 1.51 -2.10; H -0.72 -2.67 -0.98; H 0.50 -2.62 1.38; H 2.45 -1.89 0.30; H 2.27 0.39 2.31; H -2.64 0.60 -1.88; H -1.39 2.34 1.87; O -1.23 -0.56 3.13; O 2.98 0.40 -1.65; O 1.63 -1.59 -2.70; O -3.22 -0.01 1.49; C -2.16 1.38 -2.48; C 0.61 -2.66 2.47; H 1.43 -2.00 2.75; C -0.10 -3.48 -1.38; C 1.44 3.20 1.49; Si 3.05 -1.19 -1.97; Si -2.50 0.42 2.89; H 0.59 -3.80 -0.60; C 3.23 -2.17 -0.42; O 0.69 3.67 -1.21"}}}, "run_times": ["r²SCAN+rVV10 relaxation and vibrations of the free gas, in VASP (1 atoms): 47 s on 16 vCPUs (AMD EPYC).", "single points in r²SCAN+rVV10, then rev-vdW-DF2, then r²SCAN, then PBE0-D3(BJ), in VASP, 16 runs (1 to 144 atoms): 177 to 1,668 s each on 16 vCPUs (AMD EPYC, Intel Xeon).", "r²SCAN+rVV10 relaxation of the film alone, in VASP, 14 runs (143 atoms): 229 to 938 s each on 16 vCPUs (AMD EPYC, Intel Xeon).", "the search for sites and paths with the learned potential PET-MAD-S 1.6, 5 runs (144 atoms): 2,939 to 8,272 s each on 16 vCPUs (AMD EPYC, Intel Xeon).", "r²SCAN+rVV10 relaxation of the gas at a site, in VASP, 19 runs (144 atoms): 199 to 862 s each on 16 vCPUs (AMD EPYC, Intel Xeon).", "r²SCAN+rVV10 search for the saddle at a top, in VASP, 40 runs (144 atoms): 340 to 2,632 s each on 16 vCPUs (AMD EPYC, Intel Xeon).", "r²SCAN+rVV10 relaxations from both sides of the highest top, in VASP, 5 runs (144 atoms): 1,061 to 2,717 s each on 16 vCPUs (AMD EPYC, Intel Xeon).", "single points in r²SCAN+rVV10, in VASP, 10 runs (143 atoms): 215 to 471 s each on 16 vCPUs (AMD EPYC, Intel Xeon).", "r²SCAN+rVV10 vibrations of the gas in the held film, in VASP, 10 runs (144 atoms): 285 to 1,037 s each on 16 vCPUs (AMD EPYC, Intel Xeon)."]}